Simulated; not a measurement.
{"formula": "CrH", "space_group": "P6_3/mmc", "property": "the elastic constants, and the bulk, shear and Young's moduli", "method": {"name": "small strains, starting from the crystal as relaxed in revPBE", "program": "our DFT code", "run_in": "revPBE", "as_run": ["Our DFT code strained the relaxed crystal, in revPBE."], "in_general": "The cell is strained slightly along each independent direction, its atoms are relaxed, and the elastic constants are read from the stresses, in the ground state's own method and magnetic order. The moduli are Hill's means for a dense polycrystal at 0 K. They say how a perfect crystal gives at first, and nothing of when it yields or breaks. Our DFT code, VASP or ABINIT gives the forces and stresses, and our own scripts fit the constants to them. Outside our DFT code they also relax the atoms, and they correct VASP's stress for its cutoff."}, "notes": ["Our DFT code strained the relaxed crystal, in revPBE."], "structure": {"cell": {"a": 2.685, "c": 4.363}, "sites": [["Cr", "2c", "1/3", "2/3", 0.25], ["H", "2a", 0, 0, 0]], "relaxed_in": "revPBE", "starting_structure": "a calculated one from the Alexandria database"}, "values": {"bulk_modulus_in_GPa": 239, "shear_modulus_in_GPa": 155, "Young's_modulus_in_GPa": 382}, "notes_on_the_results": {"notes": ["Elastic constants in GPa (atoms relaxed under strains of about 2%, x along a and y in the plane of a and b): C₁₁ = 419, C₁₂ = 160, C₁₃ = 135, C₃₃ = 454, C₄₄ = 184.", "A polycrystal, by Hill's mean: bulk modulus 239 GPa, shear modulus 155 GPa, Young's modulus 382 GPa, Poisson's ratio 0.23."]}, "run_times": {"this_calculation": ["Our DFT code, revPBE relaxation in a fixed cell for the elastic constants, 3 runs (4 atoms, 12,393 k-points): from 1 s (1 step) to 10 s (3 steps) on 16 vCPUs (AMD EPYC), summing to 21 s.", "Our DFT code, revPBE relaxation in a fixed cell for the elastic constants (4 atoms, 12,393 k-points, 1 step): 3 s on 4 vCPUs (AMD EPYC).", "Together these used 5.8 vCPU-minutes."]}}